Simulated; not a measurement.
{"formula": "Y2Ni3Si5", "space_group": "Ibam", "property": "Seebeck coefficient against doping and temperature", "of": {"carriers": "electrons"}, "method": {"name": "Boltzmann equation at a constant relaxation time, on HSE06's bands with spin–orbit coupling, as our own script fitted them to its levels and r²SCAN's", "program": "The DFT code and BoltzTraP2 26.3.1", "known_error": "In our tests on five undoped semimetals at 300 K, it had the wrong sign in two, and missed the measured coefficients by 8 to 79 μV/K, while it gave another, Fe₂VAl, a false gap of about 1 eV. In later tests with the DFT code on ScAs and WSi₂, whose bands overlap by over 1 eV, it had the right signs, and missed their small coefficients by up to 7 μV/K. Our only test on a doped crystal whose bands overlap by over 0.1 eV in r²SCAN was Cu₃SbSe₄, which is really a semiconductor, and there it missed measured coefficients by up to 370 μV/K."}, "notes": ["Each mass is that of one parabolic band with as many electrons and the same conductivity or Seebeck coefficient. Those are of the electrons alone, and count the undoped crystal's own among them.", "The values without an axis are for grains of all orientations side by side.", "While one sign of carrier conducts, the coefficient depends on how the relaxation time changes with energy, and not on its length. The second set of values has scattering in proportion to the density of states, which in doped crystals missed measurements by more, nearly always falling short, and sometimes had the wrong sign. Among undoped semimetals it had the measured sign in CoSi, NbP, NbAs, TaAs and ScAs, but on r²SCAN's bands not in Fe₂VAl.", "Doping only moves the Fermi level in the static crystal's bands, which is crude at 10²¹ per cm³. Phonon drag and polarons are left out, and whether the crystal can be so doped or so heated isn't calculated."], "caution": "Some of these results are doubtful; see the notes after them.", "structure": {"cell": {"a": 9.553, "b": 11.052, "c": 5.637}, "sites": [["Y", "8j", 0.2371, 0.3693, 0], ["Ni", "4a", 0, 0, 0.25], ["Ni", "8j", 0.1136, 0.6334, 0], ["Si", "4b", 0.5, 0, 0.25], ["Si", "8g", 0, 0.236, 0.25], ["Si", "8j", 0.1503, 0.108, 0]], "relaxed_in": "r²SCAN", "starting_structure": "a calculated one from the Materials Project"}, "values": {"seebeck_coefficient_microvolt_per_K": null}, "ground_state": {"method": "r²SCAN", "program": "dft", "energy_above_hull_meV_per_atom": 0, "magnetic_order": "none"}, "notes_on_the_results": {"notes": ["The interpolation misses further points by about 16 meV, which is more than our check allows. So the figures are only a guide, and aren't counted as this crystal's values.", "The bands are r²SCAN's, corrected by a fit to HSE06's own levels at 50 k-points. Near the edges the fit misses a point that is left out of it by about 11 meV, on average.", "The bands have an overlap of 0.98 eV, against an overlap of 0.76 eV in r²SCAN with spin–orbit coupling. A narrow gap or an overlap can change much with the method, and these results with it. HSE06 was made self-consistent on a thin k-mesh, which can widen a narrow gap by about 0.05 eV.", "Within 0.3 eV of their bottom, the conduction bands have minima at a point near k = (0, 0.28, 0.42) (4 valleys). Here k is in the reciprocal axes of the conventional cell. Valleys with a barrier of under 15 meV between them count as one.", "BoltzTraP2 interpolated the bands from 728 k-points that symmetry leaves distinct, and misses further points in and around the overlap by about 16 meV.", "If the real crystal has a gap, even HSE06 may leave it too narrow or closed, since the structure was relaxed without one, which can move the bonds that set it.", "The undoped crystal's own electrons and holes change the coefficient by 10 μV/K or more up to 10²¹ per cm³ at 300 K, up to 10²¹ at 600 K and up to 10²¹ at 900 K, and the second set's often at heavier doping and lower temperature too. Those values, of which some even have their sign reversed, hang on the overlap, and on giving electrons and holes the same relaxation time.", "The undoped values hang on the overlap, and the coefficient above all on the assumption that electrons and holes have the same relaxation time. At 300 K the two sets disagree even in its sign, so the bands alone don't settle it.", "No doping that was calculated gives the coefficient the carriers' own sign, so they have no power factor."]}, "run_times": {"this_property": ["r²SCAN+SOC single point with band energies, 16 runs (20 atoms, 192 k-points): from 29 s (bands at 8 k-points) to 75 s (bands at 64 k-points) on 16 vCPUs (AMD EPYC), summing to 15 min.", "Gaussian-process model of a hybrid's correction to the bands, 4 runs: 2 s each on 4 vCPUs (AMD EPYC), summing to 8 s.", "HSE06+SOC single point with band energies, 7 runs (20 atoms, 3×3×3 k-mesh, bands at 6 k-points, light settings): 96 s to 2.0 min each on 32 vCPUs (AMD EPYC), summing to 13 min.", "BoltzTraP2, band interpolation and Boltzmann transport (20 atoms, 15 bands, 728 irreducible k-points): 21 s on 4 vCPUs (AMD EPYC).", "BoltzTraP2, band interpolation and search for valleys (20 atoms, 15 bands, 728 irreducible k-points): 15 s on 4 vCPUs (AMD EPYC).", "Together these used 11 vCPU-hours."]}}